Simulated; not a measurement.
{"material": "amorphous SiO₂/largely crystalline HfO₂ with an oxide layer of Ba, at 10.9×10¹⁴ cations/cm²", "family": "thinner and thicker dipole layers between amorphous silica and largely crystalline hafnia", "design": {"dopant": "Ba", "codopant": null, "share": 50, "cations": 12}, "added_cations_1e14_per_cm2": {"Ba": 10.88}, "method": "Learned potentials made this structure. NEP89 quenched the two films, and PET-MAD relaxed them, and then, with every mass set to 25 u, melted the middle of the stack at 5000 K, held it at 3200 K for 4.5 ps, cooled it to 1400 K in 9 ps and then to 100 K, and relaxed it. r²SCAN at 500 eV (PAW, Γ point, dipole correction) then relaxed it for up to 12 steps, towards 0.12 eV/Å. Atoms tagged 0 stayed where the potentials put them, and those tagged 2 moved as one body. The undoped stacks' and crystalline oxides' values were calculated beforehand in the DFT code, with the same PAW files. A threshold shift is the vacuum step of a blank, which is the same stack with a layer of HfO₂, less this stack's. The blank's layer has as many cations as this one. What HSE06 adds to the blank is taken from a blank with eight. No cell was tested for whether bonds still join the silica to the hafnia.", "check_against_measurements": "At this dose the method failed its check. With La, Al and Y, mean shifts from the blank were 0.37 V off, where predicting no shift gives 0.29, though the three came out in the measured order. From the stack with no layer, which wasn't the check's zero, they were 0.20 V off. The measured values were interpolated or scaled from other doses, and the other elements and quantities are unchecked at this one. No measured shift was compared for Ba.", "limits": "There is no silicon channel, gate metal or fixed charge, and the layer was put at the interface by hand. The potentials have no explicit long-range electrostatics. PET-MAD's energies favour large dipoles more than r²SCAN's do, so it probably exaggerates differences between layers. The slab's free faces can set its gap. The melt's height is fixed by an assumed volume for each oxide, which the added thickness mostly repeats.", "note": "This is one small glass. Its step scatters from glass to glass by 0.6 to 1.2 V, depending on the layer, so only the mean of many is a prediction. A state's shares are as the DFT code divides it among the atoms, and another division would give other shares.", "zero_of_the_shifts": "The blank only adds HfO₂ to HfO₂, which should shift nothing, yet its vacuum step lies 0.41 ± 0.05 V from that of the stack with no layer, for an unknown cause. So the zero of these shifts is unsure by about that much, and those from the blank were mostly more negative than the measured ones.", "threshold_shift_of_all_cells_V": {"mean": -1.905, "standard_error": 0.092, "cells": 128, "mean_from_the_stack_with_no_layer": -1.495}, "r2SCAN": {"vacuum_step_hafnia_less_silica_eV": 0.348, "slab_gap_eV": 3.556, "highest_filled_state_shares": {"O": 0.94, "Si": 0.0, "Hf": 0.05, "Ba": 0.0}, "lowest_empty_state_shares": {"O": 0.67, "Si": 0.27, "Hf": 0.0, "Ba": 0.06}, "threshold_shift_V": -1.757, "largest_force_left_eV_per_angstrom": 0.1, "dopants": {"Ba": {"effective_coordination_number": 5.35, "oxygen_bond_angstrom": 2.686, "share_of_its_oxygens_on_Si": 0.5, "share_of_its_oxygens_on_Hf": 0.53}}, "Si_O_Si_bridges": 41, "oxygens_on_one_Si": 14, "O_O_bonds": 0}, "structure_from_the_learned_potentials": {"cell_angstrom": [10.5, 10.5, 31.0], "elements": "O O Si O O O O O O O Si O O O Si Si O O Si Si O O Si Si O O Si O Si Si O Si Si Si Si Si O Si Si O Si O Si O O O O O Si O O O O O O Si O O O O O O O Si O O Si O O O O O Hf O O Hf O O O O O Hf Hf Hf O Hf O O O O Hf O O O Hf O O Hf Hf O O O O O O O Hf O O O Hf Hf Hf O O O O O O O O Hf O O O Hf Hf Hf O Hf O Hf O O Hf O O O O Hf Hf Hf O O Ba Ba O Ba Ba O O O Ba O O O O Ba Ba Ba Ba O Ba Ba O O O Ba", "tags": "010111010010110100001001011111000111000000000101000011110111110111111000211212212211112222212211112211211212211121122121221121121222211211221221111111111111111111111111", "positions_angstrom": [[8.918, 8.432, 8.236], [2.547, 9.895, 12.152], [9.775, 1.052, 7.002], [7.984, 10.161, 9.948], [9.37, 7.818, 10.639], [5.798, 0.625, 11.194], [4.837, 8.443, 7.834], [1.026, 5.653, 13.163], [6.283, 1.078, 8.45], [0.777, 1.049, 6.415], [6.19, 7.865, 11.686], [5.702, 6.305, 5.405], [0.421, 0.413, 10.917], [4.691, 6.383, 9.741], [7.134, 6.383, 6.278], [1.014, 0.05, 12.394], [3.78, 4.45, 5.15], [2.109, 9.531, 5.29], [1.842, 8.138, 6.131], [5.511, 2.351, 7.804], [7.152, 8.593, 12.712], [2.535, 3.349, 7.104], [4.111, 5.93, 5.801], [8.578, 3.422, 10.292], [6.579, 3.515, 7.581], [2.166, 7.716, 10.697], [0.287, 1.585, 9.858], [3.189, 6.667, 14.384], [2.605, 5.48, 13.384], [8.27, 8.571, 9.777], [4.159, 5.885, 7.425], [8.142, 3.76, 7.303], [2.794, 3.078, 8.673], [7.532, 3.967, 14.786], [4.023, 5.16, 10.577], [3.329, 6.954, 16.004], [8.94, 2.442, 6.703], [2.239, 0.499, 5.988], [9.228, 8.556, 6.645], [8.087, 7.658, 5.876], [5.133, 6.892, 8.268], [8.111, 5.044, 6.278], [3.501, 2.99, 5.84], [4.367, 2.756, 8.873], [4.866, 2.257, 6.33], [6.394, 3.918, 13.459], [2.849, 6.98, 5.482], [7.999, 4.49, 11.364], [3.508, 9.333, 8.163], [3.264, 0.193, 7.269], [6.653, 6.576, 7.82], [2.259, 8.384, 7.7], [6.781, 7.938, 10.125], [3.369, 5.636, 11.934], [4.088, 5.782, 16.793], [3.211, 8.826, 11.082], [0.204, 7.961, 6.188], [2.804, 4.43, 9.672], [7.646, 2.156, 10.355], [6.27, 6.286, 12.178], [4.641, 8.369, 11.699], [6.739, 4.115, 16.202], [8.663, 4.085, 8.814], [6.816, 0.789, 10.005], [3.494, 9.732, 9.705], [10.119, 2.926, 10.554], [6.491, 4.713, 12.043], [1.758, 2.049, 9.318], [1.871, 7.248, 16.656], [9.102, 10.183, 6.393], [2.8, 1.732, 5.057], [9.939, 0.973, 8.622], [10.323, 8.054, 25.516], [8.473, 8.123, 21.509], [8.601, 0.505, 22.293], [6.823, 2.806, 25.518], [10.425, 1.883, 19.329], [1.576, 4.099, 25.89], [3.323, 1.33, 24.129], [5.116, 5.794, 22.422], [10.321, 9.305, 23.932], [3.323, 2.804, 25.516], [4.384, 1.207, 19.093], [0.041, 8.701, 21.759], [1.39, 0.059, 22.287], [10.124, 4.413, 21.727], [8.573, 1.66, 25.943], [3.323, 6.581, 24.131], [6.824, 6.58, 24.13], [8.572, 9.349, 25.89], [8.573, 5.468, 24.418], [8.649, 5.59, 22.32], [10.324, 6.583, 24.127], [1.572, 1.658, 25.941], [3.512, 9.96, 21.667], [4.191, 8.37, 16.096], [8.56, 7.566, 18.166], [10.308, 1.311, 21.325], [3.323, 8.055, 25.518], [5.073, 1.658, 25.942], [6.346, 1.565, 19.999], [3.305, 4.97, 20.612], [10.322, 1.332, 24.13], [5.287, 0.276, 22.349], [4.784, 8.156, 21.666], [5.074, 6.908, 25.942], [5.078, 10.257, 16.238], [6.822, 9.304, 23.934], [10.322, 4.055, 23.936], [8.806, 2.858, 21.422], [6.561, 7.253, 21.966], [8.807, 6.763, 19.914], [6.824, 8.053, 25.517], [2.205, 8.26, 21.496], [9.722, 4.916, 19.759], [5.069, 4.099, 25.891], [8.57, 4.1, 25.892], [6.89, 9.536, 16.036], [6.823, 1.331, 24.131], [5.201, 3.016, 22.061], [8.575, 6.908, 25.943], [5.073, 0.218, 24.418], [6.843, 6.382, 20.263], [3.092, 2.691, 18.62], [3.323, 4.054, 23.933], [3.264, 3.305, 21.794], [6.72, 1.774, 21.915], [1.572, 0.219, 24.415], [10.322, 9.981, 20.318], [5.073, 5.469, 24.418], [5.072, 9.348, 25.891], [8.572, 0.22, 24.418], [6.823, 4.053, 23.935], [5.697, 1.161, 17.529], [3.31, 6.563, 21.859], [1.571, 9.349, 25.889], [0.215, 7.296, 20.344], [1.111, 2.896, 21.72], [3.323, 9.303, 23.933], [10.323, 2.804, 25.518], [1.342, 1.642, 17.888], [1.572, 5.469, 24.418], [1.572, 6.908, 25.943], [4.802, 0.78, 14.629], [7.39, 0.406, 13.548], [8.496, 10.079, 18.069], [0.375, 0.049, 17.124], [6.728, 6.847, 16.349], [4.291, 3.276, 16.068], [3.893, 9.859, 19.7], [8.407, 5.309, 14.568], [8.334, 2.581, 14.672], [3.902, 1.886, 12.41], [1.404, 1.353, 13.246], [1.026, 3.141, 16.755], [5.272, 4.161, 11.048], [3.347, 1.472, 20.973], [1.751, 8.779, 18.699], [9.461, 7.209, 13.1], [1.804, 9.681, 15.196], [8.024, 3.24, 18.709], [2.976, 4.011, 13.958], [0.631, 6.515, 9.46], [1.784, 5.043, 18.433], [3.124, 0.443, 17.332], [1.537, 5.53, 22.37], [0.06, 9.584, 13.235], [0.264, 3.431, 14.314]]}, "structure_after_r2SCAN": {"cell_angstrom": [10.5, 10.5, 31.0], "elements": "O O Si O O O O O O O Si O O O Si Si O O Si Si O O Si Si O O Si O Si Si O Si Si Si Si Si O Si Si O Si O Si O O O O O Si O O O O O O Si O O O O O O O Si O O Si O O O O O Hf O O Hf O O O O O Hf Hf Hf O Hf O O O O Hf O O O Hf O O Hf Hf O O O O O O O Hf O O O Hf Hf Hf O O O O O O O O Hf O O O Hf Hf Hf O Hf O Hf O O Hf O O O O Hf Hf Hf O O Ba Ba O Ba Ba O O O Ba O O O O Ba Ba Ba Ba O Ba Ba O O O Ba", "tags": "010111010010110100001001011111000111000000000101000011110111110111111000211212212211112222212211112211211212211121122121221121121222211211221221111111111111111111111111", "positions_angstrom": [[8.918, 8.432, 8.236], [2.538, 9.895, 12.127], [9.775, 1.052, 7.002], [7.992, 10.178, 9.946], [9.334, 7.843, 10.714], [5.77, 0.632, 11.175], [4.837, 8.443, 7.834], [0.902, 5.68, 12.741], [6.283, 1.078, 8.45], [0.777, 1.049, 6.415], [6.202, 7.909, 11.664], [5.702, 6.305, 5.405], [0.429, 0.356, 10.843], [4.732, 6.383, 9.737], [7.134, 6.383, 6.278], [1.004, 0.046, 12.327], [3.78, 4.45, 5.15], [2.109, 9.531, 5.29], [1.842, 8.138, 6.131], [5.511, 2.351, 7.804], [7.139, 8.661, 12.695], [2.535, 3.349, 7.104], [4.111, 5.93, 5.801], [8.562, 3.408, 10.286], [6.579, 3.515, 7.581], [2.232, 7.738, 10.611], [0.284, 1.573, 9.848], [2.883, 6.77, 14.239], [2.447, 5.549, 13.219], [8.294, 8.585, 9.776], [4.159, 5.885, 7.425], [8.142, 3.76, 7.303], [2.794, 3.078, 8.673], [7.482, 4.035, 14.824], [4.056, 5.171, 10.554], [3.154, 7.055, 15.85], [8.94, 2.442, 6.703], [2.239, 0.499, 5.988], [9.228, 8.556, 6.645], [8.087, 7.658, 5.876], [5.133, 6.892, 8.268], [8.111, 5.044, 6.278], [3.501, 2.99, 5.84], [4.367, 2.756, 8.873], [4.866, 2.257, 6.33], [6.387, 3.967, 13.461], [2.849, 6.98, 5.482], [8.014, 4.483, 11.369], [3.508, 9.333, 8.163], [3.264, 0.193, 7.269], [6.653, 6.576, 7.82], [2.259, 8.384, 7.7], [6.787, 7.971, 10.107], [3.39, 5.682, 11.886], [3.946, 5.88, 16.596], [3.235, 8.854, 11.049], [0.204, 7.961, 6.188], [2.834, 4.421, 9.675], [7.617, 2.161, 10.358], [6.318, 6.328, 12.162], [4.653, 8.388, 11.688], [6.638, 4.287, 16.188], [8.663, 4.085, 8.814], [6.807, 0.781, 10.0], [3.529, 9.785, 9.694], [10.102, 2.901, 10.566], [6.509, 4.751, 12.044], [1.747, 2.072, 9.327], [1.717, 7.345, 16.545], [9.102, 10.183, 6.393], [2.8, 1.732, 5.057], [9.939, 0.973, 8.622], [10.282, 8.256, 25.303], [8.41, 8.33, 21.303], [8.583, 0.678, 22.082], [6.782, 3.008, 25.305], [10.409, 2.129, 19.124], [1.535, 4.302, 25.677], [3.282, 1.533, 23.915], [5.068, 5.979, 22.201], [10.281, 9.508, 23.719], [3.282, 3.007, 25.303], [4.365, 1.368, 18.929], [-0.046, 8.929, 21.572], [1.334, 0.27, 22.076], [10.095, 4.622, 21.536], [8.532, 1.863, 25.729], [3.282, 6.784, 23.917], [6.783, 6.783, 23.917], [8.531, 9.552, 25.677], [8.533, 5.671, 24.204], [8.599, 5.801, 22.089], [10.283, 6.786, 23.913], [1.531, 1.861, 25.727], [3.48, 10.144, 21.474], [4.034, 8.46, 15.937], [8.552, 7.76, 17.986], [10.278, 1.52, 21.122], [3.282, 8.257, 25.304], [5.032, 1.861, 25.729], [6.334, 1.726, 19.793], [3.258, 5.153, 20.412], [10.282, 1.534, 23.916], [5.247, 0.478, 22.141], [4.749, 8.347, 21.462], [5.033, 7.111, 25.729], [4.954, 10.361, 16.109], [6.781, 9.507, 23.72], [10.281, 4.258, 23.723], [8.768, 3.051, 21.229], [6.512, 7.425, 21.749], [8.773, 6.95, 19.733], [6.784, 8.256, 25.304], [2.164, 8.468, 21.286], [9.683, 5.106, 19.558], [5.028, 4.302, 25.678], [8.529, 4.303, 25.679], [6.75, 9.591, 15.924], [6.782, 1.534, 23.917], [5.176, 3.203, 21.83], [8.535, 7.111, 25.729], [5.032, 0.421, 24.204], [6.782, 6.61, 19.999], [3.069, 2.841, 18.4], [3.282, 4.257, 23.719], [3.24, 3.492, 21.598], [6.701, 1.961, 21.717], [1.531, 0.422, 24.202], [10.278, 10.196, 20.102], [5.032, 5.672, 24.205], [5.032, 9.551, 25.677], [8.531, 0.422, 24.204], [6.782, 4.256, 23.721], [5.64, 1.296, 17.322], [3.26, 6.765, 21.655], [1.53, 9.552, 25.675], [0.162, 7.497, 20.19], [1.078, 3.106, 21.508], [3.282, 9.506, 23.72], [10.282, 3.007, 25.305], [1.302, 1.803, 17.703], [1.531, 5.672, 24.205], [1.531, 7.111, 25.729], [4.735, 0.875, 14.488], [7.291, 0.489, 13.54], [8.391, 10.287, 17.932], [0.29, 0.23, 16.975], [6.53, 6.973, 16.477], [4.19, 3.383, 15.918], [3.895, 10.018, 19.503], [8.441, 5.302, 14.554], [8.234, 2.611, 14.805], [3.837, 1.927, 12.305], [1.365, 1.394, 13.12], [1.021, 3.263, 16.517], [5.303, 4.186, 11.043], [3.304, 1.649, 20.765], [1.67, 8.943, 18.572], [9.328, 7.339, 13.254], [1.711, 9.805, 15.136], [7.975, 3.427, 18.54], [2.771, 4.098, 13.84], [0.586, 6.202, 10.066], [1.672, 5.174, 18.293], [3.066, 0.563, 17.153], [1.484, 5.741, 22.156], [0.031, 9.621, 13.182], [0.138, 3.456, 14.132]]}, "run_times": ["melt and quench of 2 cells with the learned potential PET-MAD, 64 runs (168 atoms): 2,013 to 5,289 s each on 4 vCPUs (AMD EPYC, Intel Xeon).", "r²SCAN relaxation, 127 runs (168 atoms): 137 to 1,746 s each on 16 vCPUs (AMD EPYC, Intel Xeon).", "HSE06 single point, 4 runs (168 atoms): 495 to 1,125 s each on 16 vCPUs (AMD EPYC, Intel Xeon).", "r²SCAN relaxation (168 atoms): 643 s on 16 vCPUs (AMD EPYC)."]}